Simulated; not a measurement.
{"formula": "Li3BO3", "space_group": "P2_1/c", "property": "point defect", "of": {"defect": "interstitial Li"}, "method": {"name": "HSE06 supercell at one k-point, with the atoms held where r²SCAN left them after a search in PBEsol, and corrected for its size", "program": "VASP 6.6.1, with our DFT code for the band gap and the permittivities, and pydefect 0.10.1 for the correction"}, "notes": ["Charges from +1 to −1 were calculated, in a supercell of 112 atoms whose images lie 9.5 Å apart. There, at one mean-value k-point, away from Γ, VASP relaxed seven defect structures with PBEsol, and then, with r²SCAN, the best at each charge that the defect held. A relaxation stops, often at its first step in the second functional, once it is predicted to gain under 4 meV more in the first or 8 meV in the second, and that gain is counted. One that runs out of steps may have up to 50 meV left. The size correction (after Kumagai and Oba) uses a static permittivity of 5.3 to 8.5 by axis.", "Only its likeliest places were calculated, so a lower one may have been missed. Only the nearest neighbours are listed, so longer bonds may be left out.", "The remaining notes are on the crystal's structure and ground state.", "The gap in r²SCAN is typically 20 to 30% too narrow, by our tests."], "caution": "Some of these results are doubtful; see the notes after them.", "structure": {"cell": {"a": 3.24, "b": 9.143, "c": 8.272, "beta": 101}, "sites": [["Li", "4e", 0.0087, 0.2324, 0.4826], ["Li", "4e", 0.2239, 0.0231, 0.8879], ["Li", "4e", 0.4076, 0.5729, 0.8671], ["B", "4e", 0.302, 0.1861, 0.2458], ["O", "4e", 0.1363, 0.1736, 0.7215], ["O", "4e", 0.2725, 0.0935, 0.1118], ["O", "4e", 0.4728, 0.1375, 0.4015]], "relaxed_in": "r²SCAN", "starting_structure": "a measured one from the Crystallography Open Database"}, "values": {"host_band_gap_eV": 7.27, "stable_charges": null, "transition_levels": null}, "ground_state": {"method": "r²SCAN", "program": "our DFT code", "energy_above_hull_meV_per_atom": 0, "magnetic_order": "none"}, "notes_on_the_results": {"notes": ["VASP then ran HSE06 on three of the defect's structures and on the perfect cell, with the atoms held. Those are the states that were stable in r²SCAN or might become so, and the hybrid hasn't tested any other charge. The valence-band top is the perfect cell's highest level, moved by r²SCAN's step from its k-point to the true top, and the gap of 7.3 eV is HSE06's by our DFT code.", "The study in r²SCAN has these doubts. At a charge of 0 the electron is loosely trapped. In our tests such ones came out up to 1.1 eV deeper than in HSE06, so that charge's energy and levels aren't settled. A charge more negative than 0 would be unusual for this defect, and isn't counted. Whether a charge more negative than 0 is stable isn't known, since that turns on an energy that this method can't give. The hybrid ran only on its structures, so a level beside a charge of −1 isn't settled here either.", "As the Fermi level rises through the gap, the defect's charge seems to go from +1 to −1. (+1/−1) isn't settled, and came out 6.02 eV above the valence-band top and 1.25 eV below the conduction-band bottom. It takes more than one electron at once (negative U), and there the charge 0 lies 0.43 eV higher.", "Counting from the valence-band top, the study from r²SCAN's energies, in the same gap, has (+1/0) at 5.46 eV; (0/−1) unsettled at 6.63 eV. That study's energy at a charge of 0 isn't plain r²SCAN's, whose self-interaction tends to spread a carrier. The trapped electron's energy is taken from its orbital, as calculated in the same structure without that carrier. Not all of that study's levels are settled.", "At a charge of +1, it has 6 O at 2.05 to 2.32 Å and 6 Li at 2.21 to 2.34 Å. At a charge of −1, it has 5 O at 1.86 to 2.20 Å, 2 B at 1.98 to 2.11 Å and 2 Li at 2.15 Å.", "With self-interaction taken out, the study in r²SCAN traps an electron 1.81 eV from the conduction-band bottom, at a charge of 0. Methods can differ by half an eV or more on such a carrier, even on one structure.", "At a charge of −1 the defect has more electrons than its kind usually holds. The extra electrons may be trapped on the host's atoms beside it, and no run shows whether they would be lower if trapped far away.", "HSE06 often makes so wide a gap too narrow, by a few tenths of an eV or, in the widest, by over 2 eV, so levels may lie further from one edge or both than is given, and one just inside the true gap may be missed."], "on_the_method": {"known_error": "This sort of defect wasn't checked systematically, but donors' levels deeper than 0.1 eV were 0.3 eV from measured ones on average, and anion vacancies' 0.5 eV."}}, "run_times": {"this_property": ["Our DFT code, r²SCAN single point (28 atoms, 48 k-points): 10 s on 4 vCPUs (AMD EPYC).", "Our DFT code, HSE06 single point (28 atoms, 20 k-points): 38 s on 16 vCPUs (AMD EPYC).", "Our DFT code, r²SCAN single point with band energies (28 atoms, 108 k-points, bands at 4 k-points): 7 s on 16 vCPUs (AMD EPYC).", "Our DFT code, r²SCAN DFPT Γ-point phonons, permittivity and Born charges with their ground state (28 atoms, 48 k-points, further k-points of its own for the field's response): 37 s on 16 vCPUs (AMD EPYC).", "pydefect, finite-size charge corrections, 17 runs: 2 to 3 s each on 4 vCPUs, summing to 39 s.", "Its runs, timed or not, include those on the perfect crystal, and the semilocal search for the defect's structures."]}}